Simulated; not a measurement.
{"formula": "MnGeOSe", "space_group": "P2_1/c", "property": "refractive index and optical absorption", "method": {"name": "r²SCAN by independent particles, moved to HSE06's gap, without excitons, local fields, phonons or spin–orbit coupling", "program": "dft", "known_error": "We have no test on magnets, and in our tests on 54 other crystals with direct gaps over 1.2 eV, it missed the refractive index measured below the gap by 3% on average."}, "notes": ["In a magnet one shift for all transitions is crude, and those within an ion's own shell, which colour many such crystals, are missing.", "The onsets share the error of HSE06's gap. In our tests on 44 magnetic insulators of 3d metals, HSE06 missed the measured gap, mostly an edge of absorption, by 0.7 eV on average, and was usually too wide.", "The remaining notes are on the crystal's structure and ground state.", "r²SCAN can choose the wrong magnetic order, or give one to a crystal that really has none."], "caution": "Some of these results are doubtful; see the notes after them.", "structure": {"cell": {"a": 6.954, "b": 15.263, "c": 5.817, "beta": 100.56}, "sites": [["Mn", "4e", 0.1025, 0.212, 0.1085], ["Mn", "4e", 0.2929, 0.6718, 0.1245], ["Ge", "4e", 0.2645, 0.6087, 0.6425], ["Ge", "4e", 0.3493, 0.0992, 0.7619], ["O", "4e", 0.1668, 0.181, 0.7989], ["O", "4e", 0.2097, 0.7142, 0.4549], ["Se", "4e", 0.1434, 0.5306, 0.2692], ["Se", "4e", 0.3598, 0.1119, 0.3445]], "relaxed_in": "r²SCAN", "starting_structure": "a calculated one from the Open Quantum Materials Database"}, "values": {"refractive_index_at_long_wavelengths": 2.77, "electronic_permittivity": 7.66, "refractive_index_at_589_nm": 3.22, "refractive_index_at_589_nm_by_polarisation": {"along b": 2.95, "at 10° from c": 3.22, "at 21° from a": 3.47}, "birefringence_at_long_wavelengths": 0.267, "birefringence_at_589_nm": 0.52, "abbe_number": null, "onset_of_direct_absorption_at_1_per_μm_eV": 2.2, "onset_above_band_gap_eV": 0.18, "onset_of_direct_absorption_at_10_per_μm_eV": 2.58, "direct_absorption_at_589_nm_per_μm": 0.048, "efficiency_of_an_ideal_solar_cell_0.5_μm_thick_by_direct_absorption_percent": 17.1}, "ground_state": {"method": "r²SCAN", "program": "dft", "energy_above_hull_meV_per_atom": 176, "magnetic_order": "antiferromagnetic"}, "notes_on_the_results": {"notes": ["Every transition is moved up by 0.75 eV, which makes the least direct gap 2.09 eV, as in HSE06. The band gap in HSE06 is 2.02 eV, and without phonons nothing is absorbed between the two.", "The transition across r²SCAN's least direct gap is forbidden or nearly so: its Kane energy 2|p|²/m is under 0.01 eV. The first transition at that point whose mean Kane energy is 1 eV or more lies 1.13 eV higher.", "Some polarisation reaches 1 per μm at 2.15 eV, and at 2.38 eV all of them do, a spread of 0.22 eV. The first polarisation lies at 14° from a and the last at 4° from c, 69° apart.", "Up to 9 eV, the mean ε₂, smoothed by 0.1 eV, has a peak of 9.6 at 4.4 eV.", "Light of 589 nm lies above the direct gap, so the index there is the real part of a complex one, which we haven't tested and which can change fast with the wavelength. The mean index rises by 0.4989 from 656 to 486 nm, for an Abbe number of 4.5, which doesn't count, since the crystal absorbs at or near those wavelengths.", "Sunlight (AM1.5G) offers 14.1 mA/cm² above the band gap of 2.02 eV, of which a film 500 nm thick on a mirror, with no reflection at its front, absorbs 10.8 by direct transitions. With only the radiative loss of a perfect absorber with that gap, a film's efficiency would be 17.1%.", "The remaining notes are on the crystal's structure and ground state.", "The crystal's relaxation began in space group Pbca with 32 atoms in the primitive cell, and didn't keep that symmetry.", "Another structure of this formula, one from OQMD in space group Pca2_1, lies 24 meV per atom below the crystal.", "The pattern of the opposed spins is in doubt, since the order that was lowest in rougher runs seems to lack a change of structure by which the ground state gained.", "Without a U, the gap in r²SCAN of a compound with moments on an open d shell can be several times too narrow."]}, "run_times": {"this_property": ["HSE06 single point with band energies (64 atoms, 4 k-points, bands at 2 k-points, spin-polarised): 2.8 min on 32 vCPUs (Intel Xeon).", "r²SCAN single point with independent-particle optics (64 atoms, 40 k-points, 20-point k-mesh for the optics, 723 bands, k·p interpolation between the k-points, spin-polarised): 26 min on 16 vCPUs (Intel Xeon).", "r²SCAN single point with independent-particle optics (64 atoms, 40 k-points, 1 k-point for the optics, 167 empty bands, spin-polarised): 5.8 min on 16 vCPUs (Intel Xeon).", "Together these used 10 vCPU-hours."]}}